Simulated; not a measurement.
{"formula": "RbFeF4", "space_group": "P4/mbm", "property": "magnetic ground state among collinear orders", "method": {"name": "r²SCAN+U (U = 2.5 eV on Fe)", "program": "dft", "known_error": "On oxides and halides with a U in our tests, it told rightly whether a magnet has a net moment or is an antiferromagnet in 158 of 184, missed measured ordered moments by 0.3 μB on average, and gave an order to 10 of 11 that really have none. Its competing phases and elements may have used one too. Put on one zero, their energies agreed within 0.13 meV per atom in nine of ten, but about one magnetic run in fifty ended in another state."}, "notes": ["The moments are spins alone, and a site's is that within a sphere whose radius is about 0.4 of its atom's shortest bond.", "A label such as F1 counts that element's sites, in the structure's order.", "A real form can lie above another if it is made at high pressure or temperature. DFT can also misrank two forms, as r²SCAN puts rutile above anatase, and hcp Co above bcc.", "In our tests on five chlorides and bromides, the gap in r²SCAN with a U was up to 1.5 eV too narrow. We have tested no fluoride, whose gap may be several eV too narrow."], "caution": "Some of these results are doubtful; see the notes after them.", "structure": {"cell": {"a": 5.363, "c": 6.443}, "sites": [["Rb", "2c", 0, 0.5, 0.5], ["Fe", "2a", 0, 0, 0], ["F", "4e", 0, 0, 0.2934], ["F", "4g", 0.1868, 0.6868, 0]], "relaxed_in": "r²SCAN+U (U = 2.5 eV on Fe)", "starting_structure": "a calculated one from the Materials Project"}, "values": {"magnetic_order": "antiferromagnetic", "kind_of_order_is_decided_in_this_method": true, "net_moment_μB_per_formula_unit": 0.0, "site_moments_μB": {"Fe": [4.03, -4.03], "F1": [0.11, -0.11]}, "list_of_orders": [{"order": "the ground state's order (spins opposed in all of the Fe–Fe pairs at 3.79 Å, none at 5.36 Å and all at 6.44 Å)", "energy_meV_per_magnetic_atom": -90}, {"order": "spins opposed in all of the Fe–Fe pairs at 3.79 Å, none at 5.36 Å and none at 6.44 Å", "energy_meV_per_magnetic_atom": -89}, {"order": "spins opposed in half of the Fe–Fe pairs at 3.79 Å, half at 5.36 Å and all at 6.44 Å", "energy_meV_per_magnetic_atom": -47}, {"order": "spins opposed in half of the Fe–Fe pairs at 3.79 Å, all at 5.36 Å and all at 6.44 Å", "energy_meV_per_magnetic_atom": -46}, {"order": "parallel spins", "energy_meV_per_magnetic_atom": 0}]}, "ground_state": {"method": "r²SCAN+U", "program": "dft", "energy_above_hull_meV_per_atom": 7}, "notes_on_the_results": {"notes": ["By their coarse meshes of k-points, the list's energies can be several meV off.", "The crystal lies 7 meV per atom above another structure of this formula, a measured one (COD 1000439) in space group Pbcm.", "Spins are opposed in all of the Fe–Fe pairs at 3.79 Å and in none at 5.36 Å. The pairs that F bridges at over 140° are Fe–F–Fe at 3.79 Å (152°), all opposed.", "This is the lowest state found from nine collinear starts. The list's distances and energies, per Fe, are from rougher runs with fewer k-points, on the structure relaxed from parallel spins. With the two compared states relaxed and with the full k-points, this state lies 92 meV per Fe below parallel spins. The list leaves out further states, from −46 up."]}}